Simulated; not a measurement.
{"formula": "SrCaAg2Br6", "space_group": "R3", "property": "electric field gradients and quadrupole couplings", "method": {"name": "r²SCAN+rVV10", "program": "dft", "known_error": "In our tests on 74 crystals, 83 quadrupole couplings of various elements lay typically 10% from the measured ones, and within 25% four times in five, though small ones can be far off."}, "notes": ["The gradients are for atoms at rest. Vzz is the tensor's principal value of largest size. A coupling is the size of eQVzz/h, for the isotope's tabulated quadrupole moment Q (Stone, IAEA, INDC(NDS)-0833, 2021). A site's number counts its element's sites in the structure's order.", "The remaining notes are on the crystal's structure and ground state.", "r²SCAN+rVV10 puts Cu's and Ag's filled d levels too high, so such a compound's gap is typically 1 to 2 eV too narrow, and can close."], "caution": "Some of these results are doubtful; see the notes after them.", "values": {"sites": {"Ag1": {"Vzz_1e21_V_per_m2": -0.097, "asymmetry": 0.0}, "Ag2": {"Vzz_1e21_V_per_m2": 0.64, "asymmetry": 0.0}, "Sr": {"Vzz_1e21_V_per_m2": 0.64, "asymmetry": 0.0, "isotope": "87Sr", "quadrupole_coupling_size_MHz": 4.7, "highest_NQR_line_MHz": 0.784}, "Ca": {"Vzz_1e21_V_per_m2": 0.078, "asymmetry": 0.0, "isotope": "43Ca", "quadrupole_coupling_size_MHz": 0.077, "highest_NQR_line_MHz": 0.016}, "Br1": {"Vzz_1e21_V_per_m2": -10.4, "asymmetry": 0.69, "Vzz_axis": "at 80° to its shortest bond (to Ag)", "isotope": "79Br", "quadrupole_coupling_size_MHz": 77.9, "highest_NQR_line_MHz": 41.9}, "Br2": {"Vzz_1e21_V_per_m2": -9.07, "asymmetry": 0.91, "Vzz_axis": "at 78° to its shortest bond (to Ag)", "isotope": "79Br", "quadrupole_coupling_size_MHz": 67.7, "highest_NQR_line_MHz": 38.3}}}, "structure": {"cell": {"a": 7.231, "c": 20.067}, "sites": [["Ag", "3a", 0, 0, 0], ["Ag", "3a", 0, 0, 0.5054], ["Sr", "3a", 0, 0, 0.6913], ["Ca", "3a", 0, 0, 0.1875], ["Br", "9b", -0.0143, 0.6611, 0.926], ["Br", "9b", 0.0112, 0.3722, 0.762]], "relaxed_in": "r²SCAN+rVV10", "starting_structure": "a calculated one from the Alexandria database"}, "ground_state": {"method": "r²SCAN+rVV10", "program": "dft", "energy_above_hull_meV_per_atom": 37, "magnetic_order": "none"}, "notes_on_the_results": {"notes": ["By Löwdin's projections, Br1's p orbital along the axis of Vzz holds 1.89 electrons, and the two across it 1.81 each on average; Br2's p orbital along the axis of Vzz holds 1.88 electrons, and the two across it 1.81 each on average. These counts move charge from anions to cations, so they compare only between sites with like neighbours, and to about 0.03 electron. In our tests an imbalance of under 0.2 electron followed the gradient poorly.", "Where the asymmetry is near 1, Vzz's sign and axis say little.", "The remaining notes are on the crystal's structure and ground state.", "The crystal's relaxation moved far from the starting structure."]}, "run_times": {"this_property": ["r²SCAN+rVV10 single point with electric field gradients (10 atoms, 5×5×5 k-mesh): 35 s on 4 vCPUs (Intel Xeon).", "r²SCAN+rVV10 single point (10 atoms, 5×5×5 k-mesh): 65 s on 4 vCPUs (Intel Xeon).", "Together these used 6.7 vCPU-minutes."]}}